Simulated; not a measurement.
{"formula": "C4H5NO3", "space_group": "P2_12_12_1", "property": "effective masses", "method": {"name": "r²SCAN+rVV10 without spin–orbit coupling or phonons, as the bare bands' conductivity masses, averaged over each edge's carriers at 300 K", "program": "The DFT code and BoltzTraP2 26.3.1"}, "notes": ["A carrier's mass is the harmonic mean over directions.", "The distance to the next band is the least at one k-point, among the states within 0.1 eV of the edge.", "A density-of-states mass gives the effective density of states at 300 K, and can lie under the conductivity mass where a band isn't parabolic.", "Values are capped at 50 mₑ. A heavier mass is only rough, and the interpolation's noise can make it far too light.", "Coordinates of k are in the reciprocal axes of the conventional cell.", "The remaining notes are on the crystal's structure and ground state.", "In a crystal of molecules, the gap in r²SCAN+rVV10 was typically 35 to 45% narrower than by G₀W₀ in our tests."], "caution": "Some of these results are doubtful; see the notes after them.", "structure": {"cell": {"a": 5.36, "b": 6.984, "c": 12.285}, "sites": [["C", "4a", 0.0384, 0.1011, 0.2059], ["C", "4a", 0.1433, 0.5761, 0.4731], ["C", "4a", 0.176, 0.9593, 0.1363], ["C", "4a", 0.1831, 0.6663, 0.3636], ["H", "4a", 0.0171, 0.7766, 0.9205], ["H", "4a", 0.0169, 0.5362, 0.217], ["H", "4a", 0.1684, 0.2174, 0.2242], ["H", "4a", 0.1404, 0.3847, 0.8306], ["H", "4a", 0.1972, 0.8208, 0.3734], ["O", "4a", 0.1581, 0.8521, 0.9532], ["O", "4a", 0.1384, 0.1346, 0.6598], ["O", "4a", 0.2404, 0.4053, 0.0568], ["N", "4a", 0.0609, 0.9541, 0.0373]], "relaxed_in": "r²SCAN+rVV10", "starting_structure": "a measured one from the Crystallography Open Database"}, "values": {"electron_mass_mₑ": 27, "electron_masses_by_direction_mₑ": {"along c": 12, "along a": "over 50", "along b": "over 50"}, "electron_density_of_states_mass_mₑ": 24, "effective_density_of_conduction_states_at_300_K_per_cm3": 2.9e+21, "conduction_bottom_at": "near k = (0.09, 0.03, 0)", "distance_to_the_next_conduction_band_eV": 0.0, "hole_mass_mₑ": 19, "hole_masses_by_direction_mₑ": {"along a": 12, "along b": 28, "along c": 32}, "hole_density_of_states_mass_mₑ": 23, "effective_density_of_valence_states_at_300_K_per_cm3": 2.7e+21, "valence_top_at": "near k = (0.09, 0.03, 0)", "distance_to_the_next_valence_band_eV": 0.0}, "ground_state": {"method": "r²SCAN+rVV10", "program": "dft", "energy_above_hull_meV_per_atom": 297, "magnetic_order": "none"}, "notes_on_the_results": {"notes": ["Electrons, whose edge lies at a point near k = (0.09, 0.03, 0): 12.1 mₑ along c, 62 along a and 74 along b, with a harmonic mean of 26.7. Their density-of-states mass, with all bands and valleys, is 23.8 mₑ. At the edge's own wavevector, the next band lies 0.13 eV higher. Among the states within 0.1 eV of the edge, that vertical distance falls to zero.", "HSE06 puts the conduction bottom at Γ, so the electrons' masses may differ from these.", "HSE06 puts the valence top at Γ, so the holes' masses may differ from these.", "The remaining notes are on the crystal's structure and ground state.", "Its volume ends 6% smaller than in the measured structure from which it began. The calculation leaves out thermal and zero-point expansion.", "Another structure of this formula, a measured one (COD 2015322) in space group P2_1/c, made of separate C₄H₅O₃N molecules whose atoms are bonded differently, lies 80 meV per atom below the crystal."], "on_the_method": {"known_error": "We have no test on crystals of molecules or on bands as narrow as its electrons' and holes', whose masses depend strongly on the functional, and whose real carriers often hop as small polarons."}}, "run_times": {"this_property": ["r²SCAN+rVV10 single point with band energies, 6 runs (52 atoms, 24 k-points): from 12 s (bands at 2 k-points) to 1.8 min (bands at 320 k-points) on 16 vCPUs (Intel Xeon), summing to 5.2 min.", "BoltzTraP2, band interpolation and Boltzmann transport (52 atoms, 12 bands, 224 irreducible k-points): 6 s on 4 vCPUs (AMD EPYC).", "Together these used 84 vCPU-minutes."]}}